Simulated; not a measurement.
{"formula": "VPd5Au4", "space_group": "P4/mmm", "property": "Bader charges", "method": {"name": "r²SCAN, with Bader's analysis of the density", "program": "our DFT code", "known_error": "In our tests on over 100 crystals, our DFT code's and VASP's mean charges of an element differed by 0.01 e in the median, and by about 0.3 e at most, in perchlorates, where our DFT code's match a calculation with all the electrons."}, "notes": ["Sites are numbered by element in the order of the structure's list, and are given only where an element's atoms differ by 0.05 e or more.", "A Bader charge is not an oxidation state: in a salt it's usually smaller, and in an alloy it also counts how the atoms share the space.", "Our own script averages the atoms' charges, and gives any maximum of the density on a bond between two like atoms of a non-metal or metalloid to those atoms.", "Electrons between the atoms, as in an electride, count as an atom's unless the density has a maximum there.", "The values leave out spin–orbit coupling.", "The remaining notes are on the crystal's structure and ground state.", "r²SCAN can give a metal moments that are too large, or that the real one lacks, and can choose the wrong order."], "caution": "The crystal's structure or ground state is in some doubt; see the notes after the results.", "values": {"mean_charges_e": {"V": 1.11, "Pd": -0.15, "Au": -0.09}, "charges_of_unlike_sites_e": {"Pd1": 0.07, "Pd2": -0.48, "Pd3": 0.07}, "mean_basin_volumes_Å3": {"V": 10.4, "Pd": 15.7, "Au": 17.3}}, "structure": {"cell": {"a": 2.819, "c": 19.908}, "sites": [["V", "1a", 0, 0, 0], ["Pd", "1d", 0.5, 0.5, 0.5], ["Pd", "2h", 0.5, 0.5, 0.0896], ["Pd", "2h", 0.5, 0.5, 0.2964], ["Au", "2g", 0, 0, 0.1951], ["Au", "2g", 0, 0, 0.3983]], "relaxed_in": "r²SCAN", "starting_structure": "a calculated one from the Alexandria database"}, "ground_state": {"method": "r²SCAN", "program": "our DFT code", "energy_above_hull_meV_per_atom": 30, "magnetic_order": "antiferromagnetic"}, "notes_on_the_results": {"notes": ["The remaining notes are on the crystal's structure and ground state.", "In its magnetic order, a distortion strains the crystal by up to 0.3%, which is averaged out in the structure that is given."]}, "run_times": {"this_property": ["Our DFT code, r²SCAN single point with Bader charges (20 atoms, 648 k-points, spin-polarised): 5.5 min on 16 vCPUs (AMD EPYC)."]}}